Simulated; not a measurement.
{"material": "HfO2 with Ti on 3.12% of the cation sites, stress-free", "series": ["Fluorite oxides with 1 Ti on cation sites, in a cell of 32 formula units, stress-free: the host changes", "HfO2 with 1 X on cation sites, in a cell of 32 formula units, stress-free: the element X changes", "HfO2 with n Ti on cation sites, in a cell of 32 formula units, stress-free: the number n changes"], "method": "Plane-wave PAW DFT in our DFT code, with static nuclei, in a neutral periodic cell of 32 formula units, Hf31TiO64. Structures were searched with the learned potential PET-MAD, which also proposed the steps, and relaxed on r²SCAN+rVV10's forces at the k-point (¼, ¼, ¼). Values in r²SCAN, PBEsol and LDA are each relaxed again in that functional, on its own lattice, and HSE06's are single points on the r²SCAN+rVV10 structures. Energies, gaps and charges are taken on four k-points that include Γ, after a search for lower electronic states, which also tries spin in the main method, and in the others if the gap is narrow. A gap is between the last filled and the first empty level there, a defect's included. The smooth cutoff is centred at 570 eV, or 510 eV in HSE06. The cell's edges are free and its angles held, but for the monoclinic phase's own. The polar phase's long axis is a, its polar and spacer layers alternate along b, and its polar axis is c. Space groups are those of the pure oxides. Each phase was tested for a plateau by relaxing its atoms further, towards 0.001 eV/Å, and then its cell if they moved, and any fall of over 0.5 meV per formula unit was kept. The cations are in one fixed quasi-random arrangement. Coordinations are Hoppe's effective ones, with their weighted bond lengths. The search for the tetragonal phase leans against forms in which Hf and Zr lose their eighth bond, and of two searches for a sevenfold phase, one that keeps it whole is preferred to one that half collapses. Two cells' levels are lined up by the mean electrostatic potential at their O atoms. There is no vibrational, surface or interface energy.", "known_errors": ["The checks against measurements give mean differences, for r²SCAN+rVV10 unless another method is named. Our marks were set beforehand. A value's is in brackets, and changes between compositions or stresses have to be within 50% of their size, with 80% going the right way.", "The polar phase's lattice constants, against measured ones of HfO2 with Ce, Y or Zr and of ZrO2: 0.6% off on 16 values (mark 1%). This met our marks.", "The HSE06 gap, against a film of Hf0.5Zr0.5O2: 6% too high on 1 value (mark 10%). This met our marks.", "The tetragonal phase's energy over the monoclinic's at 0 K, against the heats of that change in hot HfO2 and ZrO2: 28% too high on 2 values (mark 30%); the change is 98% off. This missed our marks.", "Whether the dopants with which one lab found a high remanent polarisation (Y, La, Sr, Ba, Nd, Sm and Er) favour polar over monoclinic HfO2, at 6.25%, more than those with a low one (Al, Ga, In, Mg, Co and Ni): 42 of 42 pairs go the right way. This met our marks. The order within either group wasn't tested.", "Which way HfO2's phases move with more Y, Sr, Ba, Mg or Ce, against experiment: 5 of 6 go the right way. This met our marks. The wrong one is Mg's.", "Other dopants weren't checked, nor the effects of vacancies or strain.", "VASP's r²SCAN+rVV10 differs by 6% on 23 energies (of 36 meV per formula unit on average).", "In undoped crystals, on 33 energies (of 47 meV per formula unit on average), the differences from the RPA are 6% for r²SCAN+rVV10, 33% for r²SCAN, 13% for PBEsol, 35% for LDA and 50% for HSE06.", "A doped cell's stress-free phases are searched twice, the second time harder. So a lower form may remain.", "Another quasi-random arrangement of the dopants changed 84 energies between phases by 24% on average, and 28 meV per formula unit at most."], "energy_over_the_polar_phase_meV_per_formula_unit": {"monoclinic (P2₁/c)": {"r²SCAN+rVV10": -46.2, "r²SCAN": -63.4, "PBEsol": -62.7, "LDA": -51.7, "HSE06": -71.3, "methods_agree_on_the_sign": "yes"}, "antipolar orthorhombic (Pbca)": {"r²SCAN+rVV10": -18.9, "r²SCAN": -14.7, "PBEsol": -16.0, "LDA": -18.1, "HSE06": -12.0, "methods_agree_on_the_sign": "yes"}, "tetragonal (P4₂/nmc)": {"r²SCAN+rVV10": 72.8, "r²SCAN": 72.9, "PBEsol": 67.8, "LDA": 62.7, "HSE06": 66.6, "methods_agree_on_the_sign": "yes"}, "non-polar orthorhombic (Pbcn)": {"r²SCAN+rVV10": 55.5, "r²SCAN": 10.9, "PBEsol": 53.3, "LDA": 112.8, "HSE06": -14.5, "methods_agree_on_the_sign": "no"}}, "lowest_of_these": {"r²SCAN+rVV10": "monoclinic", "r²SCAN": "monoclinic", "PBEsol": "monoclinic", "LDA": "monoclinic", "HSE06": "monoclinic"}, "changes": {"from": "HfO2, stress-free", "the monoclinic (P2₁/c) phase's energy over the polar phase's, in meV per formula unit": {"r²SCAN+rVV10": -2.0, "r²SCAN": -1.7, "PBEsol": -1.9, "LDA": -2.1, "HSE06": -2.0, "methods_agree_on_the_sign": "too close to tell"}, "the antipolar orthorhombic (Pbca) phase's energy over the polar phase's, in meV per formula unit": {"r²SCAN+rVV10": 0.9, "r²SCAN": 1.3, "PBEsol": 0.7, "LDA": 0.5, "HSE06": 1.4, "methods_agree_on_the_sign": "too close to tell"}, "the tetragonal (P4₂/nmc) phase's energy over the polar phase's, in meV per formula unit": {"r²SCAN+rVV10": -8.5, "r²SCAN": -9.8, "PBEsol": -7.5, "LDA": -5.6, "HSE06": -10.6, "methods_agree_on_the_sign": "yes"}, "the non-polar orthorhombic (Pbcn) phase's energy over the polar phase's, in meV per formula unit": {"r²SCAN+rVV10": -10.4, "r²SCAN": -9.5, "PBEsol": -9.3, "LDA": -10.2, "HSE06": -10.4, "methods_agree_on_the_sign": "yes"}, "the polar phase's gap, in eV": {"r²SCAN+rVV10": -1.59, "r²SCAN": -1.59, "PBEsol": -1.36, "LDA": -1.33, "HSE06": -1.45, "methods_agree_on_the_sign": "yes"}, "the polar phase's last filled and first empty levels, in eV": {"HSE06": [0.01, -1.44]}}, "phases": {"polar orthorhombic (Pca2₁)": {"search": "PET-MAD relaxed 51 starts, of which 51 kept this phase, and r²SCAN+rVV10 refined 2.", "r²SCAN+rVV10": {"a_b_c_A": [5.226, 5.008, 5.036], "volume_per_cation_site_A3": 32.96, "by_element": {"Ti": {"coordination": 6.1, "bond_A": 2.027, "bader_charge_e": 2.36}, "Hf": {"coordination": 6.8, "bond_A": 2.13, "bader_charge_e": 2.73}, "O": {"coordination": 3.4, "bond_A": 2.125, "bader_charge_e": -1.36}}, "mean_anion_shifts_from_fluorite_A": {"tetragonal_along_a": 0.354, "polar_along_c": 0.286, "antipolar_along_c": 0.285}, "rms_shift_from_the_pure_phase_A": 0.04}, "r²SCAN": {"a_b_c_A": [5.244, 5.02, 5.053]}, "PBEsol": {"a_b_c_A": [5.223, 5.008, 5.035]}, "LDA": {"a_b_c_A": [5.176, 4.968, 4.99]}, "gap_eV": {"r²SCAN+rVV10": 3.39, "r²SCAN": 3.39, "PBEsol": 3.02, "LDA": 3.04, "HSE06": 4.69}}, "monoclinic (P2₁/c)": {"search": "PET-MAD relaxed 51 starts, of which 51 kept this phase, and r²SCAN+rVV10 refined 2.", "r²SCAN+rVV10": {"a_b_c_A": [5.256, 5.081, 5.175], "angles_deg": [90.0, 90.0, 99.3], "volume_per_cation_site_A3": 34.1, "by_element": {"Ti": {"coordination": 5.9, "bond_A": 2.018, "bader_charge_e": 2.35}, "Hf": {"coordination": 6.7, "bond_A": 2.125, "bader_charge_e": 2.72}, "O": {"coordination": 3.4, "bond_A": 2.122, "bader_charge_e": -1.36}}}, "r²SCAN": {"a_b_c_A": [5.29, 5.105, 5.172], "angles_deg": [90.0, 90.0, 99.5]}, "PBEsol": {"a_b_c_A": [5.266, 5.089, 5.167], "angles_deg": [90.0, 90.0, 99.6]}, "LDA": {"a_b_c_A": [5.208, 5.039, 5.134], "angles_deg": [90.0, 90.0, 99.6]}, "gap_eV": {"r²SCAN+rVV10": 3.36, "r²SCAN": 3.33, "PBEsol": 2.97, "LDA": 3.01, "HSE06": 4.64}, "last_filled_and_first_empty_levels'_shifts_from_the_polar_phase_eV": {"HSE06": [0.05, 0.0]}}, "antipolar orthorhombic (Pbca)": {"search": "PET-MAD relaxed 51 starts, of which 51 kept this phase, and r²SCAN+rVV10 refined 2.", "r²SCAN+rVV10": {"a_b_c_A": [5.212, 4.982, 5.04], "volume_per_cation_site_A3": 32.71, "by_element": {"Ti": {"coordination": 6.5, "bond_A": 2.045, "bader_charge_e": 2.36}, "Hf": {"coordination": 6.9, "bond_A": 2.133, "bader_charge_e": 2.73}, "O": {"coordination": 3.5, "bond_A": 2.127, "bader_charge_e": -1.36}}}, "r²SCAN": {"a_b_c_A": [5.222, 4.996, 5.055]}, "PBEsol": {"a_b_c_A": [5.21, 4.981, 5.038]}, "LDA": {"a_b_c_A": [5.169, 4.939, 4.994]}, "gap_eV": {"r²SCAN+rVV10": 3.47, "r²SCAN": 3.43, "PBEsol": 3.08, "LDA": 3.13, "HSE06": 4.76}, "last_filled_and_first_empty_levels'_shifts_from_the_polar_phase_eV": {"HSE06": [-0.12, -0.05]}}, "tetragonal (P4₂/nmc)": {"search": "PET-MAD relaxed 51 starts, of which 51 kept this phase, and r²SCAN+rVV10 refined 4.", "r²SCAN+rVV10": {"a_b_c_A": [5.176, 5.042, 5.042], "volume_per_cation_site_A3": 32.9, "by_element": {"Ti": {"coordination": 4.1, "bond_A": 1.878, "bader_charge_e": 2.33}, "Hf": {"coordination": 6.6, "bond_A": 2.136, "bader_charge_e": 2.74}, "O": {"coordination": 3.2, "bond_A": 2.126, "bader_charge_e": -1.36}}, "rms_shift_from_the_pure_phase_A": 0.08, "share_of_Hf_and_Zr_with_eight_bonds_of_those_that_vacancies_allow": 1}, "r²SCAN": {"a_b_c_A": [5.203, 5.054, 5.054]}, "PBEsol": {"a_b_c_A": [5.167, 5.041, 5.041]}, "LDA": {"a_b_c_A": [5.098, 5.0, 5.0]}, "gap_eV": {"r²SCAN+rVV10": 3.94, "r²SCAN": 3.94, "PBEsol": 3.53, "LDA": 3.51, "HSE06": 5.23}, "last_filled_and_first_empty_levels'_shifts_from_the_polar_phase_eV": {"HSE06": [-0.16, 0.39]}}, "non-polar orthorhombic (Pbcn)": {"search": "PET-MAD relaxed 51 starts, of which 51 kept this phase, and r²SCAN+rVV10 refined 2.", "r²SCAN+rVV10": {"a_b_c_A": [5.706, 4.891, 5.193], "volume_per_cation_site_A3": 36.23, "by_element": {"Ti": {"coordination": 5.6, "bond_A": 1.972, "bader_charge_e": 2.38}, "Hf": {"coordination": 5.8, "bond_A": 2.08, "bader_charge_e": 2.74}, "O": {"coordination": 2.9, "bond_A": 2.076, "bader_charge_e": -1.36}}}, "r²SCAN": {"a_b_c_A": [5.733, 4.895, 5.211]}, "PBEsol": {"a_b_c_A": [5.708, 4.895, 5.189]}, "LDA": {"a_b_c_A": [5.639, 4.872, 5.137]}, "gap_eV": {"r²SCAN+rVV10": 4.0, "r²SCAN": 3.97, "PBEsol": 3.6, "LDA": 3.66, "HSE06": 5.3}, "last_filled_and_first_empty_levels'_shifts_from_the_polar_phase_eV": {"HSE06": [-0.39, 0.23]}}}, "r²SCAN+rVV10_structure_of_the_polar_phase": {"cell_A": [[10.453, 0.0, 0.0], [0.0, 10.016, 0.0], [0.0, 0.0, 10.073]], "fractional_positions": {"Ti": "0.0191 0.0043 0.0016", "Hf": "0.0166 0.0094 0.4993; 0.9846 0.2384 0.2463; 0.9828 0.2397 0.7514; 0.0163 0.5096 0.0004; 0.0156 0.5076 0.5003; 0.9844 0.7422 0.2500; 0.9845 0.7427 0.7496; 0.2331 0.0094 0.2479; 0.2315 0.0089 0.7524; 0.2643 0.2407 0.0006; 0.2665 0.2409 0.5000; 0.2336 0.5085 0.2506; 0.2331 0.5090 0.7497; 0.2657 0.7421 0.0007; 0.2657 0.7416 0.5000; 0.5158 0.0096 0.9997; 0.5162 0.0094 0.5001; 0.4841 0.2412 0.2499; 0.4831 0.2419 0.7499; 0.5161 0.5087 0.9997; 0.5164 0.5091 0.5003; 0.4838 0.7412 0.2505; 0.4832 0.7417 0.7500; 0.7345 0.0086 0.2489; 0.7339 0.0101 0.7497; 0.7677 0.2395 0.9985; 0.7671 0.2414 0.4987; 0.7346 0.5078 0.2498; 0.7342 0.5095 0.7512; 0.7654 0.7438 0.0023; 0.7664 0.7415 0.5000", "O": "0.1325 0.1443 0.1245; 0.1177 0.1457 0.3751; 0.1328 0.1461 0.6269; 0.1109 0.1396 0.8796; 0.0662 0.4104 0.1805; 0.1847 0.4114 0.4325; 0.0652 0.4112 0.6823; 0.1833 0.4104 0.9305; 0.1331 0.6455 0.1259; 0.1167 0.6449 0.3756; 0.1321 0.6462 0.6257; 0.1165 0.6475 0.8762; 0.0637 0.9128 0.1750; 0.1829 0.9101 0.4282; 0.0659 0.9111 0.6795; 0.1806 0.9137 0.9363; 0.3830 0.1048 0.1248; 0.3671 0.1043 0.3745; 0.3821 0.1046 0.6254; 0.3650 0.1060 0.8752; 0.3154 0.3384 0.1821; 0.4347 0.3386 0.4320; 0.3157 0.3398 0.6814; 0.4338 0.3390 0.9322; 0.3829 0.6050 0.1252; 0.3671 0.6048 0.3754; 0.3825 0.6053 0.6251; 0.3663 0.6052 0.8754; 0.3153 0.8388 0.1823; 0.4342 0.8388 0.4326; 0.3140 0.8393 0.6830; 0.4323 0.8405 0.9312; 0.6339 0.1450 0.1245; 0.6178 0.1454 0.3744; 0.6326 0.1464 0.6246; 0.6158 0.1455 0.8748; 0.5658 0.4115 0.1820; 0.6844 0.4113 0.4315; 0.5658 0.4124 0.6826; 0.6848 0.4116 0.9319; 0.6335 0.6454 0.1250; 0.6175 0.6453 0.3750; 0.6332 0.6457 0.6254; 0.6164 0.6463 0.8757; 0.5655 0.9110 0.1810; 0.6844 0.9116 0.4318; 0.5651 0.9115 0.6818; 0.6840 0.9116 0.9318; 0.8875 0.0999 0.1188; 0.8680 0.1044 0.3722; 0.8825 0.1048 0.6232; 0.8656 0.1066 0.8730; 0.8163 0.3363 0.1813; 0.9347 0.3384 0.4299; 0.8157 0.3398 0.6806; 0.9329 0.3422 0.9300; 0.8836 0.6049 0.1257; 0.8671 0.6049 0.3755; 0.8833 0.6056 0.6260; 0.8671 0.6121 0.8765; 0.8143 0.8367 0.1849; 0.9345 0.8395 0.4316; 0.8162 0.8395 0.6832; 0.9375 0.8519 0.9365"}}, "run_times": ["one phase's search with PET-MAD, and its r²SCAN+rVV10 relaxations in our DFT code, 5 runs (96 atoms): 185 to 400 s each on 4 vCPUs (AMD EPYC).", "one phase's search with PET-MAD, and its r²SCAN+rVV10 relaxations in our DFT code, 5 runs (96 atoms): 122 to 236 s each on 8 vCPUs (AMD EPYC).", "tighter r²SCAN+rVV10 relaxations of the phases in our DFT code, 5 runs (96 atoms): 57 to 137 s each on 8 vCPUs (AMD EPYC, Intel Xeon).", "r²SCAN+rVV10 single points in our DFT code, with a search for lower electronic states and Bader charges (96 atoms): 711 s on 16 vCPUs (AMD EPYC).", "the phases, bands and saddle relaxed again in r²SCAN, in our DFT code, with steps from PET-MAD (96 atoms): 1,231 s on 8 vCPUs (AMD EPYC).", "tighter r²SCAN relaxations of the phases in our DFT code (96 atoms): 260 s on 8 vCPUs (AMD EPYC).", "r²SCAN single points in our DFT code, with a search for lower electronic states (96 atoms): 370 s on 16 vCPUs (AMD EPYC).", "the phases, bands and saddle relaxed again in PBEsol, in our DFT code, with steps from PET-MAD (96 atoms): 837 s on 8 vCPUs (AMD EPYC).", "tighter PBEsol relaxations of the phases in our DFT code (96 atoms): 235 s on 8 vCPUs (AMD EPYC).", "PBEsol single points in our DFT code, with a search for lower electronic states (96 atoms): 95 s on 16 vCPUs (AMD EPYC).", "the phases, bands and saddle relaxed again in LDA, in our DFT code, with steps from PET-MAD (96 atoms): 1,026 s on 8 vCPUs (AMD EPYC).", "tighter LDA relaxations of the phases in our DFT code (96 atoms): 345 s on 8 vCPUs (AMD EPYC).", "LDA single points in our DFT code, with a search for lower electronic states (96 atoms): 149 s on 16 vCPUs (Intel Xeon).", "HSE06 single points in our DFT code, with a search for lower electronic states (96 atoms): 73 s on one H200.", "r²SCAN+rVV10 single points in our DFT code, with a search for lower electronic states (96 atoms): 94 s on 16 vCPUs (AMD EPYC).", "HSE06 single points in our DFT code, with a search for lower electronic states (96 atoms): 80 s on one H100."]}